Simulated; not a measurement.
{"formula": "MgV3O4F4", "space_group": "Pm", "property": "magnetic ground state among collinear orders", "method": {"name": "r²SCAN+U (U = 1 eV on V)", "program": "dft", "known_error": "On oxides and halides with a U in our tests, it told rightly whether a magnet has a net moment or is an antiferromagnet in 158 of 184, missed measured ordered moments by 0.3 μB on average, and gave an order to 10 of 11 that really have none. Its competing phases and elements may have used any of our builds. Put on one zero, their energies agreed within 0.13 meV per atom in nine of ten, but about one magnetic run in fifty ended in another state."}, "notes": ["The moments are spins alone, and a site's is that within a sphere whose radius is about 0.4 of its atom's shortest bond.", "A label such as V1 counts that element's sites, in the structure's order.", "In our tests on oxides, the gap in r²SCAN with a U missed measured ones by 0.5 eV on average, and was about as often too wide as too narrow."], "caution": "Some of these results are doubtful; see the notes after them.", "structure": {"cell": {"a": 4.742, "b": 3.071, "c": 9.596, "beta": 90.17}, "sites": [["Mg", "1a", 0, 0, 0], ["V", "1a", 0.4614, 0, 0.496], ["V", "1b", 0.5051, 0.5, 0.7494], ["V", "1b", 0.9668, 0.5, 0.293], ["O", "1a", 0.1712, 0, 0.3628], ["O", "1a", 0.6814, 0, 0.6602], ["O", "1b", 0.2785, 0.5, 0.5923], ["O", "1b", 0.6573, 0.5, 0.4101], ["F", "1a", 0.3055, 0, 0.862], ["F", "1a", 0.7764, 0, 0.1754], ["F", "1b", 0.173, 0.5, 0.1025], ["F", "1b", 0.7981, 0.5, 0.9111]], "relaxed_in": "r²SCAN+U (U = 1 eV on V)", "starting_structure": "a calculated one from the Materials Project"}, "values": {"magnetic_order": "ferromagnetic", "kind_of_order_is_decided_in_this_method": false, "net_moment_μB_per_formula_unit": 5.0, "magnetisation_T": 0.42, "site_moments_μB": {"V1": 0.97, "V2": 1.46, "V3": 1.43, "O1": -0.07, "O2": -0.03, "O4": -0.04}, "list_of_orders": [{"order": "parallel spins", "energy_meV_per_magnetic_atom": 0}, {"order": "spins opposed in none of the V1–V2 pairs at 2.88 Å, none of the V1–V3 pairs at 3.45 Å and all of the V2–V3 pairs at 5.65 Å", "energy_meV_per_magnetic_atom": 0.0}, {"order": "spins opposed in none of the V1–V2 pairs at 2.88 Å, all of the V1–V3 pairs at 3.45 Å and all of the V2–V3 pairs at 5.65 Å", "energy_meV_per_magnetic_atom": 9.8}, {"order": "spins opposed in all of the V1–V2 pairs at 2.88 Å, none of the V1–V3 pairs at 3.45 Å and none of the V2–V3 pairs at 5.65 Å", "energy_meV_per_magnetic_atom": 13.8}]}, "ground_state": {"method": "r²SCAN+U", "program": "dft", "energy_above_hull_meV_per_atom": 87}, "notes_on_the_results": {"notes": ["By their coarse meshes of k-points, the list's energies can be several meV off.", "The magnetic order is undecided, since the lowest states are too close to rank with confidence. One of them has opposed spins and no net moment, and the values are for another.", "This is the lowest state found from 25 collinear starts. The list's distances and energies, per V, are from rougher runs with fewer k-points, on the structure relaxed from parallel spins. With the full k-points, and relaxed only where that promised a gain, the best other state lies within 0.1 meV per V of it. The list leaves out further states, from +9.8 up.", "The electrons with a U may settle in several states, and this is the lowest that a search found in this cell."]}}